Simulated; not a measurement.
{"property": "migration barrier of a dopant or an impurity", "host": "La2O3", "host_structure": "hexagonal", "guest": "Fe", "defect": "interstitial Fe", "charge": 1, "unpaired_electrons": 3, "choice_of_charge": "A rough first look in r²SCAN tried the charges +3, +2, +1 and 0. This one was taken as the lowest of those over part of the gap. It needn't be the stable one at a given Fermi level.", "definition": "The highest point of the lowest path that was found on which the guest can travel without end in at least one direction, counted from the defect's lowest form (a form is a relaxed local minimum), at a fixed charge and spin. As for diffusion in equilibrium, the path needn't pass through that form, though a guest that starts there has to get out of it first. The guest may take a host atom's site while that atom stays beside it (within 3.3 Å for the lowest form, unless the path has a lower one, and about 4.7 Å on the way, or 0.3 Å more in the larger cell). It leaves out the energy to form the defect, and any trapping at others.", "method": "Plane-wave PAW DFT in our DFT code, on the host's r²SCAN lattice, with the supercell fixed and all atoms free. Forms were relaxed from many starts and joined by climbing-image elastic bands, in r²SCAN at 420 eV, in 90 sites with one mean-value k-point. The search then went on from its low forms and hops in 240 sites with the Γ point. In all it took 159 relaxations and 88 bands in r²SCAN. r²SCAN's barrier is from single points on the deciding structures, at 520 eV with one mean-value k-point. HSE06's adds to each of those the change from r²SCAN to HSE06 in the 90-site cell, where both relaxed the forms and the bands. HSE06 had no search of its own. The number of unpaired electrons was held, and a path on which it changes could be lower. A charged cell has a uniform background, and no correction, which would nearly cancel in a barrier. There is no zero-point, thermal, spin–orbit or added dispersion term.", "known_errors": "Against measured barriers of interstitials, r²SCAN missed 13 in covalent semiconductors, mostly silicon, by 0.11 eV on average (at worst 0.75 too low); 5 of H, Li and He in TiO₂, SnO₂ and In₂O₃ by 0.42 eV on average (at worst 1.15 too low); and 10 loosely measured ones, most in nitrides, by 0.43 eV on average (at worst 1.15 too low). HSE06 did about as well. None was of a halogen or in HfO₂, ZrO₂ or Al₂O₃, and a measured barrier can include trapping or be along a harder direction. The search can miss a lower form or path. A second one, with other random starts and twice the effort, moved 3 of 97 barriers by over 0.1 eV. VASP, on the same structures, came within 0.02 eV of 18 r²SCAN barriers of closed-shell defects in hosts with a gap, on average, and 0.11 at worst.", "migration_barrier_eV": {"r2SCAN": 0.75, "HSE06": 0.77}, "r2SCAN_barrier_is_for_travel": "within the (0 0 1) plane", "directions": {"about": "These are r²SCAN's as relaxed, and those by extent count from form A. Directions and planes are in the conventional cell, and stand for their equivalents, which together may span more dimensions than one path does. All but the lowest had a lighter search, and so are upper bounds.", "r2SCAN_barriers_by_extent_of_travel_eV": {"within the (0 0 1) plane": 0.75, "in all three dimensions": 1.23}}, "path": {"about": "Structures and energies here are r²SCAN's as relaxed, before the final single points, and energies count from form A. A letter stands for all of a form's copies by symmetry, and a hop may be taken either way. Up to five of the lowest forms are listed, with those on the path. Other atoms than those named may lie well off their sites.", "forms": {"A": {"r2SCAN_energy_eV": 0.0, "is": "Fe between the sites. Nearest to the guest are 6 O at 2.32 to 2.33 Å and at least 6 La at 2.89 Å."}, "B": {"r2SCAN_energy_eV": 0.49, "is": "Fe between the sites. Nearest to the guest are 3 O at 1.87 to 2.00 Å."}, "C": {"r2SCAN_energy_eV": 0.72, "is": "Fe between the sites. Nearest to the guest are 2 O at 1.80 Å."}, "D": {"r2SCAN_energy_eV": 0.91, "is": "Fe between the sites. Nearest to the guest are 3 O at 1.82 to 2.01 Å."}, "E": {"r2SCAN_energy_eV": 0.95, "is": "Fe between the sites. Nearest to the guest are 4 O at 1.97 to 2.12 Å."}}, "hops": [{"hop": 1, "between": ["A", "C"], "largest_moves": "Fe by 1.9 Å", "r2SCAN_energies_along_it_eV": [0.0, 0.19, 0.52, 0.5, 0.64, 0.75, 0.72], "is_the_highest": true, "its_moments_or_occupations_change_on_the_way": true}], "a_sequence_of_hops_that_repeats": [1, 1], "at_the_highest_saddle": "Nearest to the guest are 2 O at 1.81 to 1.82 Å."}, "other_spins_with_energies_over_this_lowest_form": [{"unpaired_electrons": 1, "lowest_form_eV": {"r2SCAN_in_the_smaller_cell": 0.75}, "top_of_its_path_eV": {"r2SCAN_in_the_smaller_cell": 1.72}}], "r2SCAN_as_relaxed_by_sites_in_the_supercell_eV": {"90": 0.79, "240": 0.75, "90, for the larger cell's form and saddle": 0.79}, "structures": {"about": "The cells are the host's r²SCAN ones. The atoms are those within 4.5 Å of the guest, in Å from it, as r²SCAN relaxed them. The saddle needn't lie beside the lowest form.", "space_group": "P-3m1 (164)", "conventional_cell_ang": [[3.936, 0.0, 0.0], [-1.968, 3.408, 0.0], [0.0, 0.0, 6.124]], "supercell_ang": [[15.743, 0.0, 0.0], [-7.872, 13.634, 0.0], [0.0, 0.0, 18.372]], "lowest_form": ["Fe 0.00 0.00 0.00", "O -1.86 1.07 -0.88", "O 1.86 1.07 -0.88", "O 0.00 2.15 0.88", "O 0.00 -2.15 -0.88", "O -1.86 -1.08 0.89", "O 1.86 -1.08 0.89", "La 0.00 2.36 -1.67", "La -2.04 1.18 1.66", "La 2.05 1.18 1.66", "La -2.04 -1.18 -1.66", "La 2.05 -1.18 -1.66", "La 0.00 -2.36 1.66", "O 0.00 0.00 3.15", "O 0.00 0.00 -3.16"], "highest_saddle": ["Fe 0.00 0.00 0.00", "O 0.22 1.10 -1.42", "O 0.27 -0.85 1.58", "O -1.38 -1.99 -0.83", "La 0.44 -1.25 -2.29", "La 0.32 1.58 2.20", "O -1.51 2.46 0.93", "O 2.17 -2.13 -0.95", "La -1.72 -2.18 1.64", "O 2.11 2.40 0.91", "La -1.70 2.50 -1.56", "La 2.30 -2.14 1.52", "La 2.26 2.41 -1.54", "O -1.85 0.01 -3.25", "O -1.89 0.33 3.21", "O -3.59 -1.00 0.89", "O -3.58 1.31 -0.89", "La -3.51 -0.98 -1.54", "O 2.47 0.04 -3.15", "O 2.49 0.31 3.18", "La -3.55 1.30 1.56", "O 4.21 -0.99 0.86", "O 4.20 1.31 -0.88"]}, "warnings_in_any_run_including_those_set_aside": {"cutoff_below_recommended": "The cutoff of 420 eV is below the recommended 500 eV.", "changed_orbitals": "An atom's p, d or f electrons moved to other orbitals or atoms between two SCF runs.", "changed_spin": "The magnetic moment of an atom or the cell changed by 0.6 Bohr magnetons between two SCF runs.", "neb_electronic_states": "The barrier may be based on energies from two different electronic states.", "band_order_not_read": "Two electronic states cross at the path's highest point.", "neb_end_point": "The first end point is at least 0.212 eV higher than another geometry on the same side of the energy maximum, so the barrier from this end point is underestimated."}, "run_times": ["a first look at one charge, with several r²SCAN relaxations side by side, in our DFT code (91 atoms): 1,127 s on 16 vCPUs (AMD EPYC).", "a stretch of the search, which is many r²SCAN relaxations and elastic bands, in our DFT code, 14 runs (91 to 241 atoms): 4,336 to 11,805 s each on 16 vCPUs (AMD EPYC, Intel Xeon).", "r²SCAN single point, in our DFT code, 6 runs (91 atoms): 44 to 93 s each on 16 vCPUs (AMD EPYC, Intel Xeon).", "a stretch of the search, which is many r²SCAN relaxations and elastic bands, in our DFT code (241 atoms): 5,381 s on 32 vCPUs (AMD EPYC).", "r²SCAN single point, at the higher cutoff and on the finer mesh, in our DFT code, 2 runs (241 atoms): 245 to 425 s each on 16 vCPUs (AMD EPYC).", "relaxations in r²SCAN and then in HSE06, in our DFT code (91 atoms): 406 s on 16 vCPUs (AMD EPYC).", "elastic bands in r²SCAN and then in HSE06, with their ends' relaxations, in our DFT code (91 atoms): 1,874 s on 16 vCPUs (AMD EPYC).", "elastic bands in r²SCAN and then in HSE06, with their ends' relaxations, in our DFT code (91 atoms): 2,736 s on 32 vCPUs (AMD EPYC).", "HSE06 single point, in our DFT code (91 atoms): 279 s on 16 vCPUs (AMD EPYC)."]}